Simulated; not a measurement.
{"formula": "Y5Ru2O12", "space_group": "C2/m", "property": "surface energy and band edges", "of": {"face": "(0 0 1)", "termination": "half a plane of Ru, with 2 O at 0.58 Å beneath it as cut"}, "method": {"name": "r²SCAN on a slab", "program": "dft"}, "notes": ["The cut leaves half of one plane on each side, and a face that ends in a whole plane can have very different values.", "The cut breaks 16.8 Ru–O (1.93 to 2.03 Å) and 11.2 Y–O (2.42 to 2.43 Å) bonds per nm², for the two new faces together.", "The slab is bare and stoichiometric. A learned potential (PET-OMat) chose its cut and starting positions, from which r²SCAN relaxed it, with its middle held.", "The remaining notes are on the crystal's structure and ground state.", "r²SCAN can choose the wrong magnetic order, or give one to a crystal that really has none."], "caution": "Some of these results are doubtful; see the notes after them.", "structure": {"cell": {"a": 12.305, "b": 5.788, "c": 7.322, "beta": 107.5}, "sites": [["Y", "2a", 0, 0, 0], ["Y", "4i", 0.303, 0, 0.1401], ["Y", "4i", 0.3103, 0, 0.6714], ["Ru", "4h", 0, 0.2357, 0.5], ["O", "4i", -0.0001, 0, 0.3069], ["O", "4i", 0.4994, 0, 0.3182], ["O", "8j", 0.1534, 0.2509, 0.0746], ["O", "8j", 0.1637, 0.2581, 0.5825]], "relaxed_in": "r²SCAN", "starting_structure": "a calculated one from the Open Quantum Materials Database", "slab": {"atoms": 114, "thickness_A": 21.0, "surface_cell": {"a": 6.8, "b": 10.64, "gamma": 100.1}}}, "values": {"surface_energy_J_per_m2": null, "ionisation_energy_eV": null, "electron_affinity_eV": null}, "ground_state": {"method": "r²SCAN", "program": "dft", "energy_above_hull_meV_per_atom": 0, "magnetic_order": "antiferromagnetic"}, "notes_on_the_results": {"notes": ["The slab, or the cell that it's set against, may not have kept the crystal's state of spins and orbitals, since the slab has under a quarter of that cell's gap. So its figures are unreliable, and none is given as a value.", "The remaining notes are on the crystal's structure and ground state.", "Without a U, the gap in r²SCAN of a compound with moments on an open d shell can be several times too narrow.", "The ground state leaves out spin–orbit coupling, which is strong on Ru, and can change or remove the moments, and with them the order and any gap."], "on_the_method": {"known_error": "None applies, since it gives no value."}}, "run_times": {"this_property": ["The learned potential PET-OMat, first guess at the structure, which DFT may not use (38 atoms): 14 s on 4 vCPUs (AMD EPYC).", "The learned potential PET-OMat, screening and relaxations of candidate slabs, 4 runs: from 1.7 min (at most 96 atoms, 1 face) to 16 min (at most 200 atoms, 8 faces) on 16 vCPUs (AMD EPYC), summing to 27 min.", "r²SCAN relaxation in a fixed cell, 7 runs (spin-polarised, cell with vacuum): from 71 s (76 atoms, 6 k-points, 5 steps) to 9.2 min (114 atoms, 24 k-points, 6 steps) on 16 vCPUs (AMD EPYC), summing to 26 min.", "r²SCAN single point, 14 runs (spin-polarised): from 16 s (38 atoms, 24 k-points) to 10 min (114 atoms, 48 k-points, cell with vacuum) on 16 vCPUs (AMD EPYC), summing to 37 min.", "r²SCAN single point (114 atoms, 48 k-points, spin-polarised, cell with vacuum): 29 min on 32 vCPUs (AMD EPYC).", "r²SCAN single point with band energies, 3 runs (spin-polarised): from 15 s (38 atoms, 18 k-points, bands at 1 k-point) to 7.7 min (114 atoms, 15 k-points, bands at 17 k-points, cell with vacuum) on 16 vCPUs (AMD EPYC), summing to 11 min.", "HSE06 single point with band energies (38 atoms, 18 k-points, bands at 5 k-points, spin-polarised): 87 s on 32 vCPUs (AMD EPYC).", "HSE06 single point, 2 runs (76 atoms, spin-polarised, cell with vacuum): 61 min (6 k-points) and 70 min (4 k-points) on 32 vCPUs (AMD EPYC).", "HSE06 single point, unfinished (76 atoms, 6 k-points, spin-polarised, cell with vacuum): 5.0 h on 32 vCPUs (AMD EPYC).", "Together these used 273 vCPU-hours.", "These runs were for 4 cuts of its faces together."]}}